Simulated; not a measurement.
{"material": "Hf0.5Zr0.5O2 with Mg on 3.12% of the cation sites and compensating vacancies on 1.56% of the O sites, as a (001) film at -2% biaxial strain", "wanted": "its permittivity, stiffness and piezoelectric constants", "series": ["Hf0.5Zr0.5O2 with 1 X on cation sites and 1 anion vacancy, in a cell of 32 formula units, as a (001) film at -2% strain: the element X changes", "Hf0.5Zr0.5O2 with 1 Mg on cation sites and 1 anion vacancy, in a cell of 32 formula units, as a (001) film: the strain changes", "Fluorite oxides with 1 Mg on cation sites and 1 anion vacancy, in a cell of 32 formula units, as a (001) film at -2% strain: the host changes", "Hf0.5Zr0.5O2 with n Mg on cation sites and n anion vacancies, in a cell of 32 formula units, as a (001) film at -2% strain: the number n changes"], "method": "Plane-wave PAW DFT in our DFT code, at 0 K, in a neutral periodic cell of 32 formula units, Zr16Hf15MgO63, with a smooth cutoff centred at 570 eV (510 in HSE06). Structures were searched with the learned potential PET-MAD, and relaxed on the forces of r²SCAN+rVV10. The cations are in one fixed quasi-random arrangement. Vacancies and guest anions are on the lowest sites that a search of each stress-free phase found. The search for the tetragonal phase leans against forms in which Hf and Zr lose their eighth bond, so such a form can lie lower. The film is a bulk cell with no surfaces, whose plane is held at this strain from the same composition's stress-free polar phase (positive is tensile). It can stretch and shear out of that plane. The other phases are clamped to that plane, each in the lowest of the orientations that fit it best. One that wasn't found may last in an orientation that fits less well. Values in r²SCAN, PBEsol and LDA are each relaxed again in that functional, on its own lattice. Gaps are between the last filled and the first empty level on four k-points that include Γ, after a search for lower electronic states, and HSE06's are on the r²SCAN+rVV10 structures. Optical permittivities and Born charges are by perturbation theory, on k-points that our DFT code refines. The ions' harmonic response, the stiffness and the Berry phases are by finite differences on the k-point (¼, ¼, ¼).", "definitions": "Permittivities are relative and at fixed strain, stiffnesses are at fixed field, and piezoelectric constants are the proper ones. All are those of one domain, with no part from moving walls, hopping defects or a change of phase. Axes 1, 2 and 3 are x, y and z, which lie along or near each cell's a, b and c. In the polar phase a is the long axis, and c points along the polarisation as counted from the fluorite structure. The tetragonal phase has a cell like the fluorite's, and its fourfold axis is that of its largest shift, which is usually a. d33f is along the normal of the film, with the plane across it clamped. A mean is a third of the trace. Stiffnesses are the slopes of the stress in the strained state, and C13 is that of σ3. The effective polar frequency is that at which one vibration with all the Born charges' strength would give the ions' part of the permittivity. The shifts are means along axis 3, for a field or a strain along it, and linearity is tested only there. Coordinations are Hoppe's effective ones.", "known_errors": ["Mean errors of r²SCAN+rVV10 against measurements at room temperature, with marks that were set beforehand: monoclinic and polar fluorites' static permittivity, 17% on 4 values (mark 25%); bulk yttria-stabilised zirconia's static permittivity, 21% on 4 values (mark 20%) and 44% on 1 change with doping, which misses; doped tetragonal and cubic films' static permittivity, 41% on 6 values (mark 25%), which misses; yttria-stabilised zirconia's optical permittivity, 9% on 1 value (mark 10%).", "For HfO2 and its alloys alone, the sizes were off by these amounts: static permittivity −31 to +145% (8 values).", "For ZrO2 and its alloys alone, the sizes were off by these amounts: static permittivity −11 to +27% (6 values); optical permittivity +9% (1 value).", "Laboratories differ by up to about half on these permittivities. Stiffnesses, piezoelectric constants, strained films and uncompensated vacancies weren't checked against measurements.", "Against denser k-meshes, in one or two doped cells, the semilocal permittivities, stiffnesses and e33 moved by 0.2% at most, and the shears' e by under 2%, but the one k-point splits tetragonal HfO2's two equal principal values by up to 6%.", "In 16 polar cells VASP, along our DFT code's patterns of shifts, differed on average by 2.9% in the ions' part of ε33, 3.7% in e33 and 0.6% in C33.", "In 3 doped hafnias, the standard deviation between two or three quasi-random arrangements was 0 to 2% in the monoclinic phase's mean static permittivity, 1 to 5% in the polar one's, 18 to 39% in the tetragonal one's and 7 to 43% in e33.", "In 5 doped zirconias, the standard deviation between two or three quasi-random arrangements was 0 to 1% in the monoclinic phase's mean static permittivity, 1 to 10% in the polar one's, 2 to 7% in the tetragonal one's and 3 to 32% in e33."], "doubts": ["Some of these results are doubtful; see the notes after them."], "phases": {"polar orthorhombic (Pca2₁)": {"mean_static_permittivity": {"r²SCAN+rVV10": 21.6, "r²SCAN": 22.1, "PBEsol": 22.8, "LDA": 21.9}, "static_permittivity_normal_to_the_film": {"r²SCAN+rVV10": 24.2, "r²SCAN": 24.6, "PBEsol": 24.9, "LDA": 24.2}, "static_permittivity_11_22_33": {"r²SCAN+rVV10": [18.6, 22.0, 24.2], "r²SCAN": [19.0, 22.6, 24.6], "PBEsol": [19.7, 23.7, 24.9], "LDA": [18.8, 22.7, 24.2]}, "mean_optical_permittivity": {"r²SCAN+rVV10": 4.84, "r²SCAN": 4.82, "PBEsol": 5.26, "LDA": 5.27}, "e33_C_per_m2": {"r²SCAN+rVV10": -0.65, "r²SCAN": -0.47, "PBEsol": -0.6, "LDA": -0.81}, "e31_C_per_m2": {"r²SCAN+rVV10": -0.55, "r²SCAN": -0.72, "PBEsol": -0.52, "LDA": -0.21}, "e32_C_per_m2": {"r²SCAN+rVV10": -1.66, "r²SCAN": -1.6, "PBEsol": -1.58, "LDA": -1.61}, "e15_C_per_m2": {"r²SCAN+rVV10": -0.01, "r²SCAN": -0.04, "PBEsol": 0.0, "LDA": 0.07}, "e24_C_per_m2": {"r²SCAN+rVV10": 0.83, "r²SCAN": 0.82, "PBEsol": 0.87, "LDA": 0.93}, "d33f_pm_per_V": {"r²SCAN+rVV10": -1.55, "r²SCAN": -1.13, "PBEsol": -1.47, "LDA": -1.9}, "C11_C22_C33_GPa": {"r²SCAN+rVV10": [440, 400, 422], "r²SCAN": [429, 401, 422], "PBEsol": [422, 384, 406], "LDA": [445, 403, 426]}, "C23_C13_C12_GPa": {"r²SCAN+rVV10": [152, 140, 198], "r²SCAN": [150, 133, 189], "PBEsol": [148, 138, 192], "LDA": [158, 153, 211]}, "C44_C55_C66_GPa": {"r²SCAN+rVV10": [89, 96, 139], "r²SCAN": [88, 92, 136], "PBEsol": [82, 90, 131], "LDA": [85, 96, 138]}, "gap_eV": {"r²SCAN+rVV10": 4.16, "r²SCAN": 4.22, "PBEsol": 3.71, "LDA": 3.69, "HSE06": 5.31}, "lattice_constants_A": {"r²SCAN+rVV10": [5.137, 4.937, 5.142], "r²SCAN": [5.153, 4.948, 5.154], "PBEsol": [5.129, 4.932, 5.137], "LDA": [5.084, 4.896, 5.098]}, "what_explains_them_in_r²SCAN+rVV10": {"angles_deg": [89.9, 90.2, 90.0], "volume_per_cation_site_A3": 32.6, "density_g_per_cm3": 8.228, "by_element": {"Mg": {"coordination": 5.6, "bond_A": 2.093, "bader_charge_e": 1.77, "mean_born_charge_e": 2.25, "shift_against_O_pm_per_MV_per_cm": 1.13, "shift_against_O_pm_per_percent_of_strain": -0.96}, "Hf": {"coordination": 6.7, "bond_A": 2.112, "bader_charge_e": 2.72, "mean_born_charge_e": 5.21, "shift_against_O_pm_per_MV_per_cm": 0.75, "shift_against_O_pm_per_percent_of_strain": -0.66}, "Zr": {"coordination": 6.7, "bond_A": 2.127, "bader_charge_e": 2.68, "mean_born_charge_e": 5.31, "shift_against_O_pm_per_MV_per_cm": 0.83, "shift_against_O_pm_per_percent_of_strain": -0.67}, "O": {"coordination": 3.4, "bond_A": 2.118, "bader_charge_e": -1.36, "mean_born_charge_e": -2.63}}, "mean_stress_in_the_plane_GPa": -9.8, "anions'_mean_polar_shift_A": 0.287, "vacancies'_and_guest_anions'_sites": [{"what": "anion vacancy", "bonded_sites": ["Hf", "Mg", "Zr"], "nearest_dopant_A": 2.0}], "effective_polar_frequency_per_cm": 322, "ions'_part_of_the_permittivity_33": {"linear": 19.4, "between fields of ±1 MV/cm": 19.4}, "with_the_ions_clamped": {"e33_C_per_m2": 0.64, "C33_GPa": 451}, "ions'_part_of_e33_C_per_m2": {"linear": -1.29, "between strains of ±0.5%": -1.29}}}, "tetragonal (P4₂/nmc)": {"orientation": "It has its fourfold axis along the film's normal.", "mean_static_permittivity": {"r²SCAN+rVV10": 50.1, "r²SCAN": 36.3, "PBEsol": 53.3, "LDA": 42.4}, "static_permittivity_normal_to_the_film": {"r²SCAN+rVV10": 18.5, "r²SCAN": 19.7, "PBEsol": 19.7, "LDA": 19.8}, "static_permittivity's_principal_values": {"r²SCAN+rVV10": [18.4, 54.4, 77.4], "r²SCAN": [19.6, 38.3, 50.9], "PBEsol": [19.7, 56.7, 83.5], "LDA": [19.8, 48.1, 59.4]}, "mean_optical_permittivity": {"r²SCAN+rVV10": 4.87, "r²SCAN": 4.81, "PBEsol": 5.31, "LDA": 5.34}, "gap_eV": {"r²SCAN+rVV10": 4.57, "r²SCAN": 4.59, "PBEsol": 4.07, "LDA": 3.97, "HSE06": 5.7}, "lattice_constants_A": {"r²SCAN+rVV10": [5.137, 4.937, 5.193], "r²SCAN": [5.153, 4.948, 5.229], "PBEsol": [5.129, 4.932, 5.18], "LDA": [5.084, 4.896, 5.111]}, "share_of_Hf_and_Zr_with_eight_bonds_of_those_that_vacancies_allow": {"r²SCAN+rVV10": 1.0, "r²SCAN": 0.55, "PBEsol": 1.0, "LDA": 1.0}, "what_explains_them_in_r²SCAN+rVV10": {"angles_deg": [90.5, 89.8, 90.0], "volume_per_cation_site_A3": 32.92, "density_g_per_cm3": 8.147, "by_element": {"Mg": {"coordination": 4.9, "bond_A": 2.078, "bader_charge_e": 1.77, "mean_born_charge_e": 2.29, "shift_against_O_pm_per_MV_per_cm": 0.78}, "Hf": {"coordination": 6.6, "bond_A": 2.129, "bader_charge_e": 2.73, "mean_born_charge_e": 5.26, "shift_against_O_pm_per_MV_per_cm": 0.54}, "Zr": {"coordination": 6.6, "bond_A": 2.146, "bader_charge_e": 2.69, "mean_born_charge_e": 5.38, "shift_against_O_pm_per_MV_per_cm": 0.5}, "O": {"coordination": 3.3, "bond_A": 2.136, "bader_charge_e": -1.36, "mean_born_charge_e": -2.66}}, "mean_stress_in_the_plane_GPa": -3.3, "anions'_mean_tetragonal_shift_along_a_b_c_A": [0.01, 0.0, 0.26], "vacancies'_and_guest_anions'_sites": [{"what": "anion vacancy", "bonded_sites": ["Hf", "Hf", "Mg", "Zr"], "nearest_dopant_A": 2.1}], "effective_polar_frequency_per_cm": 195, "ions'_part_of_the_permittivity_33": {"linear": 13.8, "between fields of ±1 MV/cm": 13.8}}}, "monoclinic (P2₁/c)": {"orientation": "It has its long axis (when stress-free) along the film's normal and its twofold axis in the film's plane.", "mean_static_permittivity": {"r²SCAN+rVV10": 17.3, "r²SCAN": 17.7, "PBEsol": 18.2, "LDA": 17.3}, "static_permittivity_normal_to_the_film": {"r²SCAN+rVV10": 15.0, "r²SCAN": 15.3, "PBEsol": 15.6, "LDA": 14.8}, "static_permittivity's_principal_values": {"r²SCAN+rVV10": [14.6, 18.2, 19.1], "r²SCAN": [14.9, 18.7, 19.4], "PBEsol": [15.3, 19.1, 20.1], "LDA": [14.6, 18.1, 19.3]}, "mean_optical_permittivity": {"r²SCAN+rVV10": 4.7, "r²SCAN": 4.67, "PBEsol": 5.09, "LDA": 5.11}, "gap_eV": {"r²SCAN+rVV10": 4.31, "r²SCAN": 4.34, "PBEsol": 3.75, "LDA": 3.74, "HSE06": 5.44}, "lattice_constants_A": {"r²SCAN+rVV10": [5.137, 4.937, 5.351], "r²SCAN": [5.153, 4.948, 5.382], "PBEsol": [5.129, 4.932, 5.359], "LDA": [5.084, 4.896, 5.31]}, "what_explains_them_in_r²SCAN+rVV10": {"angles_deg": [98.0, 90.0, 90.0], "volume_per_cation_site_A3": 33.6, "density_g_per_cm3": 7.984, "by_element": {"Mg": {"coordination": 5.8, "bond_A": 2.099, "bader_charge_e": 1.76, "mean_born_charge_e": 2.26, "shift_against_O_pm_per_MV_per_cm": 0.57}, "Hf": {"coordination": 6.6, "bond_A": 2.106, "bader_charge_e": 2.71, "mean_born_charge_e": 5.15, "shift_against_O_pm_per_MV_per_cm": 0.4}, "Zr": {"coordination": 6.6, "bond_A": 2.118, "bader_charge_e": 2.67, "mean_born_charge_e": 5.24, "shift_against_O_pm_per_MV_per_cm": 0.43}, "O": {"coordination": 3.4, "bond_A": 2.112, "bader_charge_e": -1.35, "mean_born_charge_e": -2.59}}, "mean_stress_in_the_plane_GPa": -9.7, "vacancies'_and_guest_anions'_sites": [{"what": "anion vacancy", "bonded_sites": ["Hf", "Mg", "Zr"], "nearest_dopant_A": 2.0}], "effective_polar_frequency_per_cm": 366, "ions'_part_of_the_permittivity_33": {"linear": 10.5, "between fields of ±1 MV/cm": 10.5}}}}, "changes": {"from": "Hf0.5Zr0.5O2 with Mg on 3.12% of the cation sites and compensating vacancies on 1.56% of the O sites, as a (001) film at 0% biaxial strain", "the polar phase's static permittivity normal to the film": {"r²SCAN+rVV10": -0.3, "r²SCAN": -0.7, "PBEsol": -0.5, "LDA": 0.2, "methods_agree_on_the_sign": "too close to tell"}, "the polar phase's e33, in C/m²": {"r²SCAN+rVV10": 0.69, "r²SCAN": 0.74, "PBEsol": 0.67, "LDA": 0.63, "methods_agree_on_the_sign": "yes"}, "the polar phase's d33 with its plane clamped, in pm/V": {"r²SCAN+rVV10": 1.88, "r²SCAN": 1.98, "PBEsol": 1.93, "LDA": 1.82, "methods_agree_on_the_sign": "yes"}, "the monoclinic phase's static permittivity normal to the film, with its long axis (when stress-free) along the film's normal and its twofold axis in the film's plane": {"r²SCAN+rVV10": -0.4, "r²SCAN": -0.5, "PBEsol": -0.5, "LDA": -0.4, "methods_agree_on_the_sign": "yes"}}, "r²SCAN+rVV10_structure_of_the_polar_phase": {"cell_A": [[10.273, 0.0, 0.0], [0.0, 9.874, 0.0], [-0.038, 0.026, 10.285]], "fractional_positions": {"Mg": "0.9746 0.9710 0.9894", "Hf": "0.9822 0.9894 0.5042; 0.0155 0.7627 0.2511; 0.9824 0.4936 0.5021; 0.0155 0.2574 0.7480; 0.7324 0.7607 0.5007; 0.7322 0.2588 0.5008; 0.5170 0.7603 0.7497; 0.5161 0.7619 0.2516; 0.4890 0.4941 0.9979; 0.4829 0.4912 0.4977; 0.5193 0.2599 0.7487; 0.2621 0.9885 0.2514; 0.2290 0.7638 0.0026; 0.2324 0.7605 0.5006; 0.2508 0.2638 0.9873", "Zr": "0.0147 0.7613 0.7533; 0.9864 0.4874 0.9991; 0.0091 0.2630 0.2642; 0.7686 0.9903 0.7517; 0.7722 0.9897 0.2476; 0.7349 0.7603 0.0019; 0.7664 0.4900 0.7515; 0.7651 0.4941 0.2490; 0.7394 0.2535 0.0028; 0.4816 0.9890 0.0011; 0.4829 0.9896 0.5009; 0.5171 0.2589 0.2502; 0.2627 0.9875 0.7543; 0.2658 0.4958 0.7464; 0.2647 0.4929 0.2434; 0.2350 0.2591 0.4989", "O": "0.8666 0.8487 0.8735; 0.8795 0.8511 0.6241; 0.8701 0.8532 0.3773; 0.8753 0.8428 0.1287; 0.9373 0.5842 0.8179; 0.8150 0.5887 0.5674; 0.9348 0.5890 0.3192; 0.8142 0.5826 0.0616; 0.8724 0.3478 0.8757; 0.8802 0.3524 0.6247; 0.8666 0.3557 0.3788; 0.8863 0.3544 0.1283; 0.9362 0.0860 0.8078; 0.8131 0.0868 0.5652; 0.9366 0.0880 0.3259; 0.8432 0.0962 0.0759; 0.6163 0.8967 0.8763; 0.6300 0.8958 0.6255; 0.6192 0.8972 0.3754; 0.6293 0.8993 0.1257; 0.6842 0.6617 0.8161; 0.5639 0.6622 0.5662; 0.6839 0.6636 0.3189; 0.5645 0.6626 0.0723; 0.6208 0.3959 0.8747; 0.6306 0.3968 0.6239; 0.6180 0.3972 0.3752; 0.6345 0.3947 0.1234; 0.6838 0.1606 0.8203; 0.5645 0.1619 0.5692; 0.6869 0.1627 0.3177; 0.5686 0.1579 0.0688; 0.3686 0.8509 0.8767; 0.3789 0.8517 0.6266; 0.3685 0.8517 0.3756; 0.3777 0.8528 0.1264; 0.4370 0.5891 0.8162; 0.3155 0.5883 0.5647; 0.4338 0.5875 0.3140; 0.3134 0.5843 0.0613; 0.3749 0.3571 0.8692; 0.3827 0.3531 0.6222; 0.3666 0.3549 0.3704; 0.3879 0.3548 0.1186; 0.4302 0.0930 0.8227; 0.3137 0.0875 0.5695; 0.4326 0.0876 0.3170; 0.3026 0.0890 0.0687; 0.1185 0.8944 0.8780; 0.1295 0.8968 0.6262; 0.1187 0.8974 0.3783; 0.1266 0.8985 0.1279; 0.1845 0.6618 0.8220; 0.0670 0.6616 0.5695; 0.1862 0.6625 0.3190; 0.0705 0.6515 0.0789; 0.1232 0.3955 0.8735; 0.1307 0.3965 0.6230; 0.1167 0.4007 0.3736; 0.1309 0.3590 0.1186; 0.1811 0.1601 0.8255; 0.0647 0.1631 0.5662; 0.1811 0.1611 0.3145"}}, "notes_on_the_results": {"doubts": ["The methods disagree widely on the polar phase's e33, in C/m²: from -0.81 to -0.47.", "In r²SCAN the tetragonal cell has distorted with the cell's own period, and only 55% of the Hf and Zr that could have eight bonds keep them. That can halve its permittivity. The other methods are in a less distorted form."]}, "run_times": ["one phase's search with PET-MAD, and its r²SCAN+rVV10 relaxations in our DFT code, 6 runs (95 atoms): 523 to 2,620 s each on 4 vCPUs (AMD EPYC).", "one phase's r²SCAN+rVV10 relaxations in our DFT code as a clamped film, with starts and steps from PET-MAD, 3 runs (95 atoms): 155 to 684 s each on 8 vCPUs (Intel Xeon).", "r²SCAN+rVV10 relaxations and responses to fields and strains, for 3 phases, in our DFT code (95 atoms): 3,131 s on 16 vCPUs (AMD EPYC).", "the phases relaxed again in r²SCAN, in our DFT code, with steps from PET-MAD (95 atoms): 276 s on 8 vCPUs (AMD EPYC).", "r²SCAN relaxations and responses to fields and strains, for 3 phases, in our DFT code (95 atoms): 3,398 s on 16 vCPUs (AMD EPYC 9755).", "the phases relaxed again in PBEsol, in our DFT code, with steps from PET-MAD (95 atoms): 281 s on 8 vCPUs (AMD EPYC).", "PBEsol relaxations and responses to fields and strains, for 3 phases, in our DFT code (95 atoms): 1,240 s on 16 vCPUs (AMD EPYC).", "the phases relaxed again in LDA, in our DFT code, with steps from PET-MAD (95 atoms): 246 s on 8 vCPUs (Intel Xeon).", "LDA relaxations and responses to fields and strains, for 3 phases, in our DFT code (95 atoms): 5,306 s on 16 vCPUs (Intel Xeon).", "HSE06 single points in our DFT code, with a search for lower electronic states (95 atoms): 1,343 s on 16 vCPUs (AMD EPYC)."]}